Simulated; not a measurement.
{"formula": "Y2GeCl2", "space_group": "P-3m1", "property": "refractive index and optical absorption", "method": {"name": "r²SCAN+rVV10 by independent particles, moved to HSE06's gap, without excitons, local fields, phonons or spin–orbit coupling", "program": "dft", "known_error": "In our tests on 54 crystals with direct gaps over 1.2 eV, it missed the refractive index measured below the gap by 3% on average, while Abbe numbers were about a quarter too high, and absorption near the edge was often only half the measured."}, "notes": ["Local fields would lower the index and the absorption most for light polarised perpendicular to its layers. In our tests on four layered semiconductors, that index less the one within the layers was 0.2 to 0.6 too high, so a large birefringence may be half the real one, and a small one many times too small or of the wrong sign."], "caution": "The crystal's structure or ground state is in some doubt; see the notes after the results.", "values": {"refractive_index_at_long_wavelengths": 3.3, "electronic_permittivity": 10.9, "refractive_index_at_589_nm": 2.24, "refractive_index_at_589_nm_by_polarisation": {"across c": 2.06, "along c": 3.19}, "birefringence_at_long_wavelengths": 0.945, "birefringence_at_589_nm": 1.127, "abbe_number": null, "onset_of_direct_absorption_at_1_per_μm_eV": 0.99, "onset_above_band_gap_eV": 0.54, "onset_of_direct_absorption_at_10_per_μm_eV": 1.06, "direct_absorption_at_589_nm_per_μm": 38, "efficiency_of_an_ideal_solar_cell_0.5_μm_thick_by_direct_absorption_percent": 8.4}, "structure": {"cell": {"a": 4.07, "c": 9.136}, "sites": [["Y", "2d", "1/3", "2/3", 0.1761], ["Ge", "1a", 0, 0, 0], ["Cl", "2d", "1/3", "2/3", 0.6544]], "relaxed_in": "r²SCAN+rVV10", "starting_structure": "a calculated one from the Open Quantum Materials Database"}, "ground_state": {"method": "r²SCAN+rVV10", "program": "dft", "energy_above_hull_meV_per_atom": 0, "magnetic_order": "none"}, "notes_on_the_results": {"notes": ["Every transition is moved up by 0.27 eV, which makes the least direct gap 0.99 eV, as in HSE06. The band gap in HSE06 is 0.44 eV, and without phonons nothing is absorbed between the two.", "The transition across r²SCAN+rVV10's least direct gap, at M, is allowed: its Kane energy 2|p|²/m is 1.58 eV, as a mean over polarisations (2.4 across c and 0.00 along c).", "Some polarisation reaches 1 per μm at 0.99 eV, and at 1.71 eV all of them do, a spread of 0.72 eV. By axis, it is first reached at 0.99 eV across c and 1.71 eV along c.", "Up to 8 eV, the mean ε₂, smoothed by 0.1 eV, has peaks of 13 at 1.3 eV, 7.0 at 5.2 eV and 5.4 at 6.9 eV.", "Light of 589 nm lies above the direct gap, so the index there is the real part of a complex one, which we haven't tested and which can change fast with the wavelength. The mean index doesn't rise from 656 nm to 486, where it is 2.68 and 2.04, so it has no Abbe number.", "Sunlight (AM1.5G) offers 66.8 mA/cm² above the band gap of 0.44 eV, of which a film 500 nm thick on a mirror, with no reflection at its front, absorbs 49.0 by direct transitions. With only the radiative loss of a perfect absorber with that gap, a film's efficiency would be 8.4%. With so indirect a gap a real film also absorbs with a phonon's help, as silicon does, and could be far more efficient.", "The onsets share the error of HSE06's gap. In our tests on 27 semiconductors to which it gave under 1 eV, HSE06 missed the measured gap by 0.2 eV on average.", "The remaining notes are on the crystal's structure and ground state.", "In r²SCAN+rVV10, a gap as narrow as this crystal's is often half the real one, or less."]}, "run_times": {"this_property": ["HSE06 single point with band energies, 2 runs (5 atoms, 144 k-points): 15 s (bands at 6 k-points) and 16 s (bands at 2 k-points) on 16 vCPUs (AMD EPYC).", "r²SCAN+rVV10 single point with independent-particle optics (5 atoms, 243 k-points, 60 bands, k·p interpolation between the k-points): 14 s on 4 vCPUs (AMD EPYC).", "r²SCAN+rVV10 single point with independent-particle optics (5 atoms, 243 k-points, 1 k-point for the optics, 19 empty bands): 7 s on 4 vCPUs (AMD EPYC).", "Together these used 9.7 vCPU-minutes."]}}